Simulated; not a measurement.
{"formula": "Cs2Pd3Se4", "space_group": "Fmmm", "property": "spin–orbit splittings at the band edges", "method": {"name": "r²SCAN with spin–orbit coupling", "program": "dft", "known_error": "In our tests on 11 semiconductors with no atom heavier than tellurium, r²SCAN's split-off energies were typically 5% under the measured ones (in Carrier and Wei, arXiv:cond-mat/0403409), while its gaps are usually too narrow, and its spin splittings have had only one test against measurement (Sakano et al., arXiv:1205.3005)."}, "notes": ["The bands, and so the gap, were made self-consistent with spin–orbit coupling, with no atom moved.", "The crystal has an inversion, which with time reversal keeps every level twofold, so no band's spins are split.", "Coordinates of k are in the reciprocal axes of the conventional cell.", "The remaining notes are on the crystal's structure and ground state.", "The gap in r²SCAN+rVV10 is typically 20 to 30% too narrow, by our tests."], "structure": {"cell": {"a": 6.489, "b": 11.108, "c": 14.085}, "sites": [["Cs", "8i", 0, 0, 0.346], ["Pd", "4a", 0, 0, 0], ["Pd", "8e", 0.25, 0.25, 0], ["Se", "16m", 0, 0.1677, 0.1152]], "relaxed_in": "r²SCAN+rVV10", "starting_structure": "a calculated one from the Materials Project"}, "values": {"r²SCAN_gap_without_the_coupling_eV": 1.22, "r²SCAN_gap_with_the_coupling_eV": 1.21, "valence_top_at": "zone-boundary point k = (0, 1, 1)", "conduction_bottom_at": "near k = (0.41, 0, 1)", "valence_spin_splitting_meV": 0, "valence_spin_splitting_coefficient_α_eV_Å": 0, "conduction_spin_splitting_meV": 0, "conduction_spin_splitting_coefficient_α_eV_Å": 0}, "ground_state": {"method": "r²SCAN+rVV10", "program": "dft", "energy_above_hull_meV_per_atom": 0, "magnetic_order": "none"}, "notes_on_the_results": {"notes": ["Without the coupling, neither edge is a threefold level that lies clear of the other bands, so no split-off energy is given.", "The remaining notes are on the crystal's structure and ground state.", "An estimate puts this formula's other structure higher. It rests on a stored DFT result in the DFT code's r²SCAN, shifted by a fit to the scale of the DFT code's r²SCAN+rVV10. Only the shift depends on a structure that a learned potential relaxed."]}, "run_times": {"this_property": ["r²SCAN single point, 2 runs (9 atoms): 7 s (32 k-points) and 20 s (189 k-points) on 4 vCPUs (AMD EPYC).", "r²SCAN single point with band energies, 3 runs (9 atoms, 32 k-points): from 11 s (bands at 34 k-points) to 14 s (bands at 74 k-points) on 4 vCPUs (AMD EPYC), summing to 37 s.", "r²SCAN+SOC single point with band energies (9 atoms, 32 k-points, with a search for the band edges over many further k-points): 15 s on 16 vCPUs (AMD EPYC).", "Together these used 8.3 vCPU-minutes."]}}